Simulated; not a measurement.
{"formula": "Sc6Rh5Zn", "space_group": "Immm", "property": "electric field gradients and quadrupole couplings", "method": {"name": "r²SCAN", "program": "dft", "known_error": "In our tests on 74 crystals, 83 quadrupole couplings of various elements lay typically 10% from the measured ones, and within 25% four times in five, though small ones can be far off."}, "notes": ["The gradients are for atoms at rest. Vzz is the tensor's principal value of largest size. A coupling is the size of eQVzz/h, for the isotope's tabulated quadrupole moment Q (Stone, IAEA, INDC(NDS)-0833, 2021). A site's number counts its element's sites in the structure's order."], "caution": "Some of these results are doubtful; see the notes after them.", "structure": {"cell": {"a": 4.569, "b": 6.431, "c": 13.755}, "sites": [["Sc", "4g", 0, 0.2447, 0], ["Sc", "8l", 0, 0.252, 0.3312], ["Rh", "2b", 0, 0.5, 0.5], ["Rh", "4i", 0, 0, 0.1664], ["Rh", "4j", 0.5, 0, 0.3342], ["Zn", "2c", 0.5, 0.5, 0]], "relaxed_in": "r²SCAN", "starting_structure": "a calculated one from the Alexandria database"}, "values": {"sites": {"Sc1": {"Vzz_1e21_V_per_m2": -1.2, "asymmetry": 0.68, "Vzz_axis": "along c", "isotope": "45Sc", "quadrupole_coupling_size_MHz": 6.41, "highest_NQR_line_MHz": 1.31}, "Sc2": {"Vzz_1e21_V_per_m2": 1.02, "asymmetry": 0.27, "Vzz_axis": "along its bonds to Rh and Zn", "isotope": "45Sc", "quadrupole_coupling_size_MHz": 5.43, "highest_NQR_line_MHz": 1.16}, "Rh1": {"Vzz_1e21_V_per_m2": 0.96, "asymmetry": 1.0}, "Rh2": {"Vzz_1e21_V_per_m2": -0.53, "asymmetry": 0.46}, "Rh3": {"Vzz_1e21_V_per_m2": 0.77, "asymmetry": 0.75}, "Zn": {"Vzz_1e21_V_per_m2": -0.76, "asymmetry": 0.36, "isotope": "67Zn", "quadrupole_coupling_size_MHz": 2.24, "highest_NQR_line_MHz": 0.655}}}, "ground_state": {"method": "r²SCAN", "program": "dft", "energy_above_hull_meV_per_atom": 24, "magnetic_order": "none"}, "notes_on_the_results": {"notes": ["At Rh1, Rh2, Rh3 and Zn, a coarser mesh of k-points may change the gradient by up to a quarter, or by 0.04 × 10²¹ V/m² where it is small.", "Where the asymmetry is near 1, Vzz's sign and axis say little."]}, "run_times": {"this_property": ["r²SCAN single point with electric field gradients, 2 runs (12 atoms): 12 s (480 k-points) and 23 s (960 k-points) on 16 vCPUs."]}}